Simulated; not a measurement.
{"material": "amorphous SiO₂/largely crystalline HfO₂ with an oxide layer of 75% Dy and 25% Y", "family": "dipole layers between amorphous silica and largely crystalline hafnia", "design": {"dopant": "Y", "codopant": "Dy", "share": 75}, "added_cations_1e14_per_cm2": {"Dy": 5.44, "Y": 1.81}, "method": "Learned potentials made this structure. NEP89 quenched the two films, and PET-MAD relaxed them, and then, with every mass set to 25 u, melted the middle of the stack at 5000 K, held it at 3200 K for 4.5 ps, cooled it to 1400 K in 9 ps and then to 100 K, and relaxed it. r²SCAN in our DFT code at 500 eV (PAW, Γ point, dipole correction) then relaxed it for up to 12 steps, towards 0.12 eV/Å. Atoms tagged 0 stayed where the potentials put them, and those tagged 2 moved as one body. The undoped stacks' and crystalline oxides' values were calculated beforehand in our DFT code, with the same PAW files. A threshold shift is the vacuum step of a blank, which is the same stack with a layer of HfO₂, less this stack's. The learned potential is poor for open 4f shells, so it melted Y in place of Dy, and only the DFT relaxation tells the two apart. There Dy is trivalent, with its 4f electrons held in the core, so their levels are left out of the gap.", "check_against_measurements": "This method missed its check: for six elements, differences between mean shifts were 0.32 V off, where 0.25 was allowed and predicting no change gives 0.44. That supports a large change's direction, and not its size. The other quantities are unchecked. Measured with Dy alone, in other stacks: about −0.25 V from a 1 nm cap, of which an unknown share reached the interface (Van Elshocht et al., Journal of Vacuum Science and Technology B 27, 209, 2009). Measured with Y alone, in other stacks: −0.14 V for 0.1 nm of its oxide, and −0.22 V for 0.7 nm (Zheng et al., IEEE Transactions on Electron Devices, 2022).", "limits": "There is no silicon channel, gate metal or fixed charge, and the layer was put at the interface by hand. The potentials have no explicit long-range electrostatics. PET-MAD's energies favour large dipoles more than r²SCAN's do, so it probably exaggerates differences between layers. The slab's free faces can set its gap. The melt's height is fixed by an assumed volume for each oxide, which the added thickness mostly repeats.", "note": "This is one small glass. Its step scatters from glass to glass by 0.6 to 1.2 V, depending on the layer, so only the mean of many is a prediction. A state's shares are as our DFT code divides it among the atoms, and another division would give other shares.", "caution": "Some of these results are doubtful; see the notes after them.", "zero_of_the_shifts": "The blank only adds HfO₂ to HfO₂, which should shift nothing, yet its vacuum step lies 0.26 ± 0.05 V from that of the stack with no layer, for an unknown cause. So the zero of these shifts is unsure by about that much, and those from the blank were mostly more negative than the measured ones.", "threshold_shift_of_all_cells_V": {"mean": -0.321, "standard_error": 0.068, "cells": 128, "mean_from_the_stack_with_no_layer": -0.056}, "r2SCAN": {"vacuum_step_hafnia_less_silica_eV": -1.907, "slab_gap_eV": 3.555, "highest_filled_state_shares": {"O": 0.96, "Si": 0.0, "Hf": 0.02, "Dy": 0.01, "Y": 0.0}, "lowest_empty_state_shares": {"O": 0.39, "Si": 0.0, "Hf": 0.61, "Dy": 0.0, "Y": 0.0}, "threshold_shift_V": 0.363, "largest_force_left_eV_per_angstrom": 0.101, "dopants": {"Dy": {"effective_coordination_number": 5.52, "oxygen_bond_angstrom": 2.258, "share_of_its_oxygens_on_Si": 0.54, "share_of_its_oxygens_on_Hf": 0.57}, "Y": {"effective_coordination_number": 5.24, "oxygen_bond_angstrom": 2.247, "share_of_its_oxygens_on_Si": 0.09, "share_of_its_oxygens_on_Hf": 1.0}}, "Si_O_Si_bridges": 40, "oxygens_on_one_Si": 16, "O_O_bonds": 0}, "structure_from_the_learned_potentials": {"cell_angstrom": [10.5, 10.5, 29.0], "elements": "O Si Si Si O O O Si O O O O O O O Si O O Si Si O O Si O O Si O O Si O Si O Si O Si O O O Si O O O O O Si Si O O O Si O O O O Si O O Si O O O O O Si O Si O Si Si Si O O O O O Hf O Hf O O Hf Hf Hf Hf Hf O O O Hf O O O O Hf O Hf O O O O O O O O O O O O O Hf O Hf Hf O Hf Hf O O O O Hf Hf O O O Hf O O Hf O Hf Hf Hf O O O Hf O O O O Hf O O Dy O Dy O Y Dy O Dy O O O Y O O O O Dy O Dy O", "tags": "11101010011010101100010010001110100001111110111101101010100001010011101011112111111121212122222122121222122212212221111121112221112222112212212111111111111111111111", "positions_angstrom": [[10.296, 4.988, 18.06], [6.557, 9.909, 10.211], [2.659, 5.497, 13.951], [6.634, 8.382, 7.371], [4.178, 7.945, 11.614], [3.826, 2.789, 8.686], [7.168, 0.872, 9.942], [9.465, 2.589, 8.139], [0.504, 2.255, 7.675], [6.972, 7.609, 18.174], [5.118, 10.177, 10.915], [0.215, 10.23, 7.633], [1.235, 8.607, 9.831], [9.564, 5.928, 5.952], [4.249, 9.894, 13.549], [0.152, 10.073, 5.997], [9.963, 4.426, 11.634], [7.043, 3.329, 10.736], [8.408, 1.641, 5.702], [4.251, 2.934, 7.146], [5.741, 6.997, 7.373], [2.476, 10.011, 11.708], [5.97, 5.375, 7.294], [7.142, 5.053, 6.23], [6.754, 5.721, 11.326], [5.689, 0.572, 5.964], [8.088, 7.968, 6.828], [10.138, 7.206, 8.262], [8.023, 2.014, 10.652], [1.63, 5.306, 12.726], [6.192, 4.655, 10.284], [8.391, 1.663, 7.337], [3.521, 3.37, 10.241], [6.766, 9.087, 8.813], [2.854, 0.858, 6.01], [1.548, 0.157, 5.338], [4.211, 0.313, 5.294], [1.253, 0.778, 9.845], [0.258, 7.316, 9.733], [6.025, 2.782, 13.307], [4.564, 4.635, 10.43], [8.516, 1.851, 12.176], [1.976, 3.748, 10.527], [4.683, 4.481, 6.847], [9.069, 8.768, 11.636], [1.192, 9.935, 10.758], [7.556, 9.209, 11.28], [9.288, 2.33, 9.704], [3.076, 2.492, 6.085], [4.449, 3.096, 13.072], [1.064, 6.025, 10.192], [6.43, 4.784, 8.73], [9.501, 7.509, 10.75], [9.149, 4.119, 7.742], [7.705, 8.832, 14.181], [2.651, 0.53, 7.62], [2.297, 4.888, 15.39], [9.586, 7.378, 6.729], [9.504, 0.503, 5.304], [8.792, 3.213, 5.303], [6.974, 1.133, 5.114], [3.956, 2.526, 11.601], [6.045, 9.573, 6.458], [4.008, 9.485, 11.955], [5.433, 1.809, 7.001], [8.686, 4.574, 6.249], [10.458, 0.153, 14.365], [5.088, 0.508, 17.633], [0.963, 4.828, 11.299], [1.196, 0.878, 8.254], [8.718, 1.069, 16.286], [10.424, 8.464, 5.831], [8.582, 2.319, 20.23], [6.917, 5.506, 14.08], [1.52, 4.822, 20.025], [6.912, 8.901, 19.711], [10.284, 1.081, 22.071], [1.571, 0.943, 18.201], [2.699, 2.606, 17.911], [8.255, 5.664, 16.707], [6.779, 6.583, 15.679], [10.335, 3.692, 19.747], [10.27, 9.043, 19.75], [3.12, 3.536, 19.71], [6.784, 4.86, 23.46], [5.018, 2.747, 20.146], [5.035, 8.812, 23.824], [10.153, 10.401, 18.175], [5.035, 7.444, 22.354], [5.056, 7.482, 16.305], [3.28, 3.61, 21.874], [6.784, 6.328, 22.065], [10.287, 3.609, 21.877], [10.283, 4.858, 23.463], [3.282, 1.08, 22.069], [8.978, 1.293, 14.119], [5.031, 3.563, 23.824], [1.536, 8.809, 23.826], [8.559, 7.672, 20.233], [10.283, 6.328, 22.07], [5.57, 5.14, 16.662], [1.536, 3.562, 23.836], [1.533, 0.751, 23.886], [8.534, 0.755, 23.885], [10.324, 2.354, 18.145], [8.53, 6.007, 23.883], [6.791, 3.607, 21.877], [5.035, 0.753, 23.878], [3.829, 0.156, 18.658], [5.034, 2.194, 22.353], [6.791, 8.857, 21.871], [8.486, 1.153, 18.434], [1.533, 7.443, 22.351], [1.533, 6.005, 23.884], [8.534, 7.446, 22.352], [8.649, 6.351, 18.548], [4.972, 10.065, 16.318], [6.102, 5.425, 19.373], [3.498, 5.075, 18.35], [1.519, 7.687, 20.203], [10.284, 10.106, 23.457], [3.164, 8.956, 19.718], [1.799, 10.12, 16.668], [8.63, 4.889, 19.938], [3.286, 6.329, 22.069], [6.786, 10.109, 23.456], [10.286, 8.858, 21.87], [1.528, 10.17, 19.79], [6.849, 3.697, 19.754], [8.499, 10.151, 19.912], [1.533, 2.196, 22.36], [8.536, 2.198, 22.358], [3.283, 10.105, 23.456], [8.539, 3.563, 23.835], [7.575, 2.96, 17.996], [8.237, 8.345, 15.643], [3.283, 4.858, 23.461], [6.788, 1.08, 22.066], [5.022, 8.049, 20.076], [5.036, 6.005, 23.886], [8.537, 8.812, 23.827], [4.972, 6.507, 18.094], [3.283, 8.857, 21.869], [5.204, 1.927, 16.871], [5.275, 6.578, 12.719], [4.061, 4.703, 13.32], [3.496, 8.721, 15.513], [8.927, 8.379, 13.197], [1.552, 6.264, 18.438], [9.145, 3.653, 16.587], [1.528, 2.293, 20.211], [8.082, 4.23, 12.719], [7.417, 10.44, 14.073], [10.194, 7.714, 18.163], [6.475, 0.128, 18.49], [10.112, 9.608, 16.168], [3.187, 7.78, 18.082], [9.098, 3.253, 14.49], [6.336, 8.023, 14.001], [10.22, 9.915, 11.483], [3.922, 3.698, 16.352], [3.226, 7.002, 14.11], [5.431, 0.923, 14.634], [3.775, 2.388, 14.376]]}, "structure_after_r2SCAN": {"cell_angstrom": [10.5, 10.5, 29.0], "elements": "O Si Si Si O O O Si O O O O O O O Si O O Si Si O O Si O O Si O O Si O Si O Si O Si O O O Si O O O O O Si Si O O O Si O O O O Si O O Si O O O O O Si O Si O Si Si Si O O O O O Hf O Hf O O Hf Hf Hf Hf Hf O O O Hf O O O O Hf O Hf O O O O O O O O O O O O O Hf O Hf Hf O Hf Hf O O O O Hf Hf O O O Hf O O Hf O Hf Hf Hf O O O Hf O O O O Hf O O Dy O Dy O Y Dy O Dy O O O Y O O O O Dy O Dy O", "tags": "11101010011010101100010010001110100001111110111101101010100001010011101011112111111121212122222122121222122212212221111121112221112222112212212111111111111111111111", "positions_angstrom": [[10.531, 4.545, 17.976], [6.57, 9.859, 10.218], [2.744, 5.292, 14.018], [6.634, 8.382, 7.371], [4.216, 7.762, 11.614], [3.826, 2.789, 8.686], [7.095, 0.846, 9.91], [9.465, 2.589, 8.139], [0.504, 2.255, 7.675], [7.287, 7.29, 18.008], [5.141, 10.04, 10.95], [0.215, 10.23, 7.633], [1.283, 8.558, 9.798], [9.564, 5.928, 5.952], [4.33, 9.663, 13.545], [0.152, 10.073, 5.997], [10.04, 4.354, 11.639], [7.092, 3.28, 10.707], [8.408, 1.641, 5.702], [4.251, 2.934, 7.146], [5.741, 6.997, 7.373], [2.53, 9.88, 11.698], [5.97, 5.375, 7.294], [7.142, 5.053, 6.23], [6.828, 5.667, 11.325], [5.689, 0.572, 5.964], [8.088, 7.968, 6.828], [10.138, 7.206, 8.262], [8.017, 1.933, 10.602], [1.691, 5.163, 12.801], [6.248, 4.619, 10.285], [8.391, 1.663, 7.337], [3.569, 3.318, 10.252], [6.766, 9.087, 8.813], [2.854, 0.858, 6.01], [1.548, 0.157, 5.338], [4.211, 0.313, 5.294], [1.307, 0.738, 9.843], [0.305, 7.268, 9.714], [6.082, 2.598, 13.256], [4.628, 4.559, 10.506], [8.529, 1.704, 12.104], [2.039, 3.719, 10.548], [4.683, 4.481, 6.847], [9.128, 8.716, 11.578], [1.254, 9.879, 10.732], [7.626, 9.201, 11.259], [9.297, 2.268, 9.689], [3.076, 2.492, 6.085], [4.503, 2.892, 13.051], [1.116, 6.001, 10.245], [6.43, 4.784, 8.73], [9.531, 7.454, 10.701], [9.149, 4.119, 7.742], [7.842, 8.657, 14.151], [2.651, 0.53, 7.62], [2.424, 4.693, 15.488], [9.586, 7.378, 6.729], [9.504, 0.503, 5.304], [8.792, 3.213, 5.303], [6.974, 1.133, 5.114], [3.985, 2.4, 11.568], [6.045, 9.573, 6.458], [4.039, 9.3, 11.955], [5.433, 1.809, 7.001], [8.686, 4.574, 6.249], [10.721, 0.004, 14.177], [5.388, 0.174, 17.54], [1.034, 4.778, 11.33], [1.196, 0.878, 8.254], [9.037, 0.77, 16.138], [10.424, 8.464, 5.831], [8.877, 1.856, 20.087], [7.047, 5.317, 14.001], [1.822, 4.379, 19.86], [7.216, 8.504, 19.573], [10.597, 0.61, 21.933], [1.846, 0.558, 18.097], [2.956, 2.252, 17.78], [8.538, 5.288, 16.568], [7.078, 6.326, 15.621], [10.647, 3.252, 19.625], [10.566, 8.566, 19.575], [3.426, 3.109, 19.58], [7.097, 4.389, 23.321], [5.347, 2.369, 19.996], [5.348, 8.341, 23.686], [10.452, 9.946, 17.989], [5.348, 6.973, 22.215], [5.339, 7.157, 16.265], [3.592, 3.138, 21.735], [7.096, 5.857, 21.927], [10.6, 3.138, 21.738], [10.596, 4.387, 23.324], [3.594, 0.609, 21.93], [9.179, 1.07, 13.971], [5.344, 3.092, 23.686], [1.849, 8.338, 23.687], [8.827, 7.231, 20.109], [10.596, 5.857, 21.931], [5.831, 4.817, 16.531], [1.848, 3.091, 23.698], [1.846, 0.28, 23.748], [8.846, 0.284, 23.747], [10.639, 1.916, 18.023], [8.843, 5.536, 23.745], [7.104, 3.136, 21.738], [5.348, 0.282, 23.74], [4.126, -0.243, 18.542], [5.347, 1.723, 22.214], [7.104, 8.386, 21.732], [8.805, 0.716, 18.277], [1.846, 6.972, 22.212], [1.845, 5.534, 23.745], [8.847, 6.974, 22.213], [8.846, 5.86, 18.481], [5.324, 9.756, 16.208], [6.714, 5.072, 19.068], [3.881, 4.691, 18.331], [1.844, 7.228, 20.064], [10.596, 9.634, 23.318], [3.442, 8.516, 19.582], [2.1, 9.794, 16.515], [8.973, 4.425, 19.927], [3.598, 5.858, 21.931], [7.099, 9.638, 23.317], [10.599, 8.387, 21.731], [1.81, 9.715, 19.629], [7.202, 3.266, 19.621], [8.823, 9.705, 19.749], [1.846, 1.725, 22.222], [8.848, 1.727, 22.22], [3.596, 9.634, 23.317], [8.852, 3.092, 23.696], [7.901, 2.556, 17.871], [8.472, 8.13, 15.558], [3.595, 4.387, 23.322], [7.1, 0.609, 21.927], [5.319, 7.571, 19.914], [5.348, 5.534, 23.748], [8.85, 8.341, 23.688], [5.294, 6.145, 17.994], [3.596, 8.386, 21.73], [5.431, 1.615, 16.799], [5.334, 6.407, 12.746], [4.126, 4.49, 13.388], [3.752, 8.44, 15.553], [9.053, 8.276, 13.129], [1.822, 5.811, 18.227], [9.441, 3.268, 16.469], [1.85, 1.83, 20.081], [8.177, 4.049, 12.681], [7.574, 10.266, 14.048], [10.47, 7.214, 18.075], [6.767, -0.21, 18.4], [10.437, 9.34, 15.896], [3.432, 7.398, 17.918], [9.257, 3.009, 14.365], [6.486, 7.838, 13.972], [10.268, 9.872, 11.433], [4.173, 3.404, 16.265], [3.326, 6.789, 14.155], [5.56, 0.682, 14.538], [3.86, 2.132, 14.343]]}, "notes_on_the_results": {"known_limit": "Where our DFT code holds a lanthanide's 4f shell in the core, it uses pslibrary's PAW files with an added f projector. That projector was set by agreement with VASP, so a repeat in VASP isn't wholly independent. "}, "run_times": ["melt and quench of 2 cells with the learned potential PET-MAD, 64 runs (164 atoms): 2,912 to 4,964 s each on 4 vCPUs (AMD EPYC, Intel Xeon).", "r²SCAN relaxation in our DFT code, 128 runs (164 atoms): 131 to 1,145 s each on 16 vCPUs (AMD EPYC, Intel Xeon).", "HSE06 single point in our DFT code, 4 runs (164 atoms): 548 to 1,209 s each on 16 vCPUs (AMD EPYC, Intel Xeon)."]}